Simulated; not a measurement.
{"formula": "LaYZnGa", "space_group": "F-43m", "property": "Bader charges", "method": {"name": "r²SCAN, with Bader's analysis of the density", "program": "our DFT code", "known_error": "In our tests on over 100 crystals, our DFT code's and VASP's mean charges of an element differed by 0.01 e in the median, and by about 0.3 e at most, in perchlorates, where our DFT code's match a calculation with all the electrons."}, "notes": ["A Bader charge is not an oxidation state: in a salt it's usually smaller, and in an alloy it also counts how the atoms share the space.", "Our own script averages the atoms' charges, and gives any maximum of the density on a bond between two like atoms of a non-metal or metalloid to those atoms.", "Electrons between the atoms, as in an electride, count as an atom's unless the density has a maximum there."], "structure": {"cell": {"a": 7.347}, "sites": [["La", "4a", 0, 0, 0], ["Y", "4b", 0.5, 0.5, 0.5], ["Zn", "4c", 0.25, 0.25, 0.25], ["Ga", "4d", 0.75, 0.75, 0.75]], "relaxed_in": "r²SCAN", "starting_structure": "a calculated one from the Alexandria database"}, "values": {"mean_charges_e": {"La": 1.15, "Y": 1.48, "Zn": -1.06, "Ga": -1.57}, "mean_basin_volumes_Å3": {"La": 24.4, "Y": 18.3, "Zn": 26.0, "Ga": 30.5}}, "ground_state": {"method": "r²SCAN", "program": "our DFT code", "energy_above_hull_meV_per_atom": 48, "magnetic_order": "none"}, "run_times": {"this_property": ["Our DFT code, r²SCAN single point with Bader charges (4 atoms, 13×13×13 k-mesh): 15 s on 4 vCPUs (AMD EPYC)."]}}